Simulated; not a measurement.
{"formula": "CsTlW2O8", "space_group": "P-3m1", "property": "Bader charges", "method": {"name": "r²SCAN, with Bader's analysis of the density", "program": "our DFT code", "known_error": "In our tests on over 100 crystals, our DFT code's and VASP's mean charges of an element differed by 0.01 e in the median, and by about 0.3 e at most, in perchlorates, where our DFT code's match a calculation with all the electrons."}, "notes": ["Sites are numbered by element in the order of the structure's list, and are given only where an element's atoms differ by 0.05 e or more.", "A Bader charge is not an oxidation state: in a salt it's usually smaller, and in an alloy it also counts how the atoms share the space.", "Our own script averages the atoms' charges, and gives any maximum of the density on a bond between two like atoms of a non-metal or metalloid to those atoms.", "The values leave out spin–orbit coupling.", "The remaining notes are on the crystal's structure and ground state.", "In a wide-gap oxide of Ti, V, Nb, Ta, Mo or W, the gap in r²SCAN is typically 0 to 15% below the measured edge of absorption, by our tests."], "values": {"mean_charges_e": {"Cs": 0.92, "Tl": 1.9, "W": 2.95, "O": -1.09}, "charges_of_unlike_sites_e": {"O1": -1.02, "O2": -1.11}, "mean_basin_volumes_Å3": {"Cs": 36.3, "Tl": 15.1, "W": 12.3, "O": 19.3}}, "structure": {"cell": {"a": 5.98, "c": 8.172}, "sites": [["Cs", "1a", 0, 0, 0], ["Tl", "1b", 0, 0, 0.5], ["W", "2d", "1/3", "2/3", 0.2678], ["O", "2d", "1/3", "2/3", 0.0553], ["O", "6i", 0.1689, 0.8311, 0.3345]], "relaxed_in": "r²SCAN", "starting_structure": "a calculated one from the Open Quantum Materials Database"}, "ground_state": {"method": "r²SCAN", "program": "our DFT code", "energy_above_hull_meV_per_atom": 66, "magnetic_order": "none"}, "notes_on_the_results": {"notes": ["The basins leave out 9% of the cell, where the density is under 0.001 electrons per bohr³."]}, "run_times": {"this_property": ["Our DFT code, r²SCAN single point with Bader charges (12 atoms, 240 k-points): 24 s on 4 vCPUs (Intel Xeon)."]}}